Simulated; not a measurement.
{"formula": "AgCrZrS4", "space_group": "Imma", "property": "refractive index and optical absorption", "method": {"name": "r²SCAN by independent particles, moved to HSE06's gap, without excitons, local fields, phonons or spin–orbit coupling", "program": "dft", "known_error": "We have no test on magnets, and in our tests on 54 other crystals with direct gaps over 1.2 eV, it missed the refractive index measured below the gap by 3% on average."}, "notes": ["In a magnet one shift for all transitions is crude, and those within an ion's own shell, which colour many such crystals, are missing.", "HSE06 can open a false gap in a magnetic chalcogenide, pnictide or intermetallic compound of V, Cr, Fe, Co or Ni that is really a metal, or make a real gap far too wide: in one of our tests three times the measured one.", "The onsets share the error of HSE06's gap. In our tests on 44 magnetic insulators of 3d metals, HSE06 missed the measured gap, mostly an edge of absorption, by 0.7 eV on average, and was usually too wide.", "The remaining notes are on the crystal's structure and ground state.", "r²SCAN can choose the wrong magnetic order, or give one to a crystal that really has none."], "caution": "Some of these results are doubtful; see the notes after them.", "structure": {"cell": {"a": 7.366, "b": 7.526, "c": 10.395}, "sites": [["Ag", "4e", 0, 0.25, 0.6388], ["Cr", "4c", 0.25, 0.25, 0.25], ["Zr", "4a", 0, 0, 0], ["S", "8h", 0, 0.0364, 0.2455], ["S", "8i", 0.2371, 0.25, 0.0138]], "relaxed_in": "r²SCAN", "starting_structure": "a calculated one from the Materials Project"}, "values": {"refractive_index_at_long_wavelengths": 2.97, "electronic_permittivity": 8.8, "refractive_index_at_589_nm": 3.54, "refractive_index_at_589_nm_by_polarisation": {"along a": 3.5, "along b": 3.64, "along c": 3.49}, "birefringence_at_long_wavelengths": 0.038, "birefringence_at_589_nm": 0.148, "abbe_number": null, "onset_of_direct_absorption_at_1_per_μm_eV": 1.5, "onset_above_band_gap_eV": 0.09, "onset_of_direct_absorption_at_10_per_μm_eV": 2.17, "direct_absorption_at_589_nm_per_μm": 7.2, "efficiency_of_an_ideal_solar_cell_0.5_μm_thick_by_direct_absorption_percent": 29.6}, "ground_state": {"method": "r²SCAN", "program": "dft", "energy_above_hull_meV_per_atom": 6, "magnetic_order": "antiferromagnetic"}, "notes_on_the_results": {"notes": ["Every transition is moved up by 0.53 eV, which makes the least direct gap 1.41 eV, as in HSE06. That is also its band gap.", "The transition across r²SCAN's least direct gap is weak: its Kane energy 2|p|²/m is 0.33 eV, as a mean over polarisations (0.00 along a, 0.00 along b and 0.98 along c). The first transition at that point whose mean Kane energy is 1 eV or more lies 0.75 eV higher.", "Some polarisation reaches 1 per μm at 1.45 eV, and at 1.59 eV all of them do, a spread of 0.14 eV. By axis, it is first reached at 1.49 eV along a, 1.59 eV along b and 1.45 eV along c.", "Up to 8 eV, the mean ε₂, smoothed, has peaks of 11 at 3.4 eV and 7.2 at 6.0 eV.", "Light of 589 nm lies above the direct gap, so the index there is the real part of a complex one, which we haven't tested and which can change fast with the wavelength. The mean index rises by 0.0593 from 656 to 486 nm, for an Abbe number of 43.0, which doesn't count, since the crystal absorbs at or near those wavelengths.", "Sunlight (AM1.5G) offers 32.5 mA/cm² above the band gap of 1.41 eV, of which a film 500 nm thick on a mirror, with no reflection at its front, absorbs 29.0. With only the radiative loss of a perfect absorber with that gap, a film's efficiency would be 29.6%.", "The remaining notes are on the crystal's structure and ground state.", "Learned potentials relaxed some other structures of this formula and put them higher, and DFT didn't calculate them, so one may still be lower.", "Without a U, the gap in r²SCAN of a compound with moments on an open d shell can be several times too narrow."]}, "run_times": {"this_property": ["HSE06 single point with band energies (28 atoms, 18 k-points, bands at 6 k-points, spin-polarised): 1.9 min on 32 vCPUs (AMD EPYC).", "r²SCAN single point with independent-particle optics, 2 runs (28 atoms, 64 k-points, spin-polarised): 52 s (1 k-point for the optics, 80 empty bands) and 22 min (150 empty bands) on 16 vCPUs (AMD EPYC).", "Together these used 7.1 vCPU-hours."]}}